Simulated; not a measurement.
{"formula": "YNbO4", "space_group": "C2/c", "property": "effective masses", "method": {"name": "r²SCAN without spin–orbit coupling or phonons, as the bare bands' conductivity masses, averaged over each edge's carriers at 300 K", "program": "The DFT code and BoltzTraP2 26.3.1", "known_error": "In our tests against HSE06 with spin–orbit coupling, r²SCAN's mean masses were 8% off for the electrons of 12 semiconductors and 13% off for the holes of nine, which were mostly too light."}, "notes": ["A carrier's mass is the harmonic mean over directions.", "The distance to the next band is the least at one k-point, among the states within 0.1 eV of the edge.", "Coordinates of k are in the reciprocal axes of the conventional cell.", "The remaining notes are on the crystal's structure and ground state.", "In a wide-gap oxide of Ti, V, Nb, Ta, Mo or W, the gap in r²SCAN is typically 0 to 15% below the measured edge of absorption, by our tests."], "caution": "Some of these results are doubtful; see the notes after them.", "structure": {"cell": {"a": 7.084, "b": 10.985, "c": 5.093, "beta": 131.81}, "sites": [["Y", "4e", 0, 0.1285, 0.25], ["Nb", "4e", 0, 0.6081, 0.25], ["O", "8f", 0.1604, 0.2896, 0.6617], ["O", "8f", 0.2469, 0.4675, 0.2017]], "relaxed_in": "r²SCAN", "starting_structure": "a measured one from the Crystallography Open Database"}, "values": {"electron_mass_mₑ": 1.9, "electron_masses_by_direction_mₑ": {"at 8° from c": 1.1, "at 8° from the normal to the bc plane": 2.0, "along b": 4.6}, "electron_density_of_states_mass_mₑ": 3.6, "effective_density_of_conduction_states_at_300_K_per_cm3": 1.7e+20, "conduction_bottom_at": "near k = (0.11, 0.01, 0.38)", "distance_to_the_next_conduction_band_eV": 0.0, "hole_mass_mₑ": 2.3, "hole_masses_by_direction_mₑ": {"at 22° from the normal to the ab plane": 1.3, "at 22° from a": 2.3, "along b": 7.1}, "hole_density_of_states_mass_mₑ": 2.7, "effective_density_of_valence_states_at_300_K_per_cm3": 1.1e+20, "valence_top_at": "Γ", "distance_to_the_next_valence_band_eV": 0.1}, "ground_state": {"method": "r²SCAN", "program": "dft", "energy_above_hull_meV_per_atom": 0, "magnetic_order": "none"}, "notes_on_the_results": {"notes": ["HSE06 puts the conduction bottom at zone-boundary point k = (0, 1, 0), so the electrons' masses may differ from these."]}, "run_times": {"this_property": ["r²SCAN single point with band energies, 5 runs (12 atoms, 75 k-points): from 3 s (bands at 110 k-points) to 9 s (bands at 320 k-points) on 16 vCPUs (AMD EPYC), summing to 29 s.", "r²SCAN single point with band energies (12 atoms, 75 k-points, bands at 1 k-point): 4 s on 4 vCPUs (AMD EPYC).", "BoltzTraP2, band interpolation and Boltzmann transport (12 atoms, 6 bands, 622 irreducible k-points): 11 s on 4 vCPUs (AMD EPYC).", "Together these used 8.7 vCPU-minutes."]}}